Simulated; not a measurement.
{"formula": "LiMnVF6", "space_group": "P4_2nm", "property": "electric field gradients and quadrupole couplings", "method": {"name": "r²SCAN+U (U = 1.7 eV on Mn and 1 eV on V)", "program": "dft", "known_error": "In our tests on 74 crystals, none a known magnet or with a U, 83 quadrupole couplings lay typically 10% from the measured ones, but small ones can be far off, and in four salts with nearly degenerate d orbitals Fe's Mössbauer splittings were mostly 1.6 to 3 times too large."}, "notes": ["The gradients are for atoms at rest. Vzz is the tensor's principal value of largest size. A coupling is the size of eQVzz/h, for the isotope's tabulated quadrupole moment Q (Stone, IAEA, INDC(NDS)-0833, 2021). A site's number counts its element's sites in the structure's order.", "The gradients are those of the magnetic state, whose order, uneven filling of the orbitals or slight distortion can give a site a gradient or an asymmetry that the structure's symmetry forbids. Where it makes a site's atoms differ, the largest is given. An NQR line leaves out the hyperfine field of that order, which would split it.", "The remaining notes are on the crystal's structure and ground state.", "A real form can lie above another if it is made at high pressure or temperature. DFT can also misrank two forms, as r²SCAN puts rutile above anatase, and hcp Co above bcc.", "In our tests on five chlorides and bromides, the gap in r²SCAN with a U was up to 1.5 eV too narrow. We have tested no fluoride, whose gap may be several eV too narrow.", "r²SCAN+U can choose the wrong magnetic order, or give one to a crystal that really has none."], "caution": "Some of these results are doubtful; see the notes after them.", "structure": {"cell": {"a": 4.722, "c": 9.406}, "sites": [["Li", "2a", 0, 0, 0], ["Mn", "2a", 0, 0, 0.3339], ["V", "2a", 0, 0, 0.6676], ["F", "4c", 0.1885, 0.1885, 0.8272], ["F", "4c", 0.1965, 0.1965, 0.5128], ["F", "4c", 0.2107, 0.2107, 0.1648]], "relaxed_in": "r²SCAN+U (U = 1.7 eV on Mn and 1 eV on V)", "starting_structure": "a measured one from the Crystallography Open Database"}, "values": {"sites": {"Li": {"Vzz_1e21_V_per_m2": -0.054, "asymmetry": 0.0, "isotope": "7Li", "quadrupole_coupling_size_MHz": 0.052, "highest_NQR_line_MHz": 0.026}, "Mn": {"Vzz_1e21_V_per_m2": 2.52, "asymmetry": 0.27, "isotope": "55Mn", "quadrupole_coupling_size_MHz": 20.1, "highest_NQR_line_MHz": 5.95}, "V": {"Vzz_1e21_V_per_m2": -9.17, "asymmetry": 0.16, "Vzz_axis": "along c", "isotope": "51V", "quadrupole_coupling_size_MHz": 11.5, "highest_NQR_line_MHz": 2.46}, "F1": {"Vzz_1e21_V_per_m2": 6.52, "asymmetry": 0.54}, "F2": {"Vzz_1e21_V_per_m2": -5.71, "asymmetry": 0.9}, "F3": {"Vzz_1e21_V_per_m2": 6.6, "asymmetry": 0.26}}}, "ground_state": {"method": "r²SCAN+U", "program": "dft", "energy_above_hull_meV_per_atom": 8, "magnetic_order": "antiferromagnetic"}, "notes_on_the_results": {"notes": ["By Löwdin's projections, V's d orbitals hold 3.06 electrons, and dxy + dx²−y² − (dxz + dyz)/2 − dz² is −0.52, with z along the axis of Vzz. These counts move charge from anions to cations, so they compare only between sites with like neighbours, and to about 0.03 electron. A positive imbalance makes Vzz more positive, but uneven p orbitals, which aren't counted, often outweigh it.", "Where the asymmetry is near 1, Vzz's sign and axis say little.", "The remaining notes are on the crystal's structure and ground state.", "The crystal lies 8 meV per atom above another structure of this formula, a measured one (COD 4030184) in space group P321.", "The electrons with a U may settle in several states, and this is the lowest that a search found in this cell."]}, "run_times": {"this_property": ["r²SCAN+U single point with electric field gradients (18 atoms, 192 k-points, spin-polarised): 28 s on 16 vCPUs (AMD EPYC).", "r²SCAN+U single point (18 atoms, 192 k-points, spin-polarised): 34 s on 16 vCPUs (AMD EPYC).", "Together these used 17 vCPU-minutes."]}}